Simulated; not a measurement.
{"formula": "P2TeO6F2", "space_group": "P-3", "property": "Seebeck coefficient against doping and temperature", "of": {"carriers": "holes"}, "method": {"name": "Boltzmann equation at a constant relaxation time, on r²SCAN's bands with spin–orbit coupling and without rVV10", "program": "The DFT code and BoltzTraP2 26.3.1", "known_error": "In our only tests with gaps over 1 eV in r²SCAN, on three oxides and TiCoSb, whose gaps reach 2.2 eV, it fell short of all 14 measured coefficients, typically by a third."}, "notes": ["BoltzTraP2 interpolated the bands from 68 k-points that symmetry leaves distinct, and misses further points near the edges by about 1 meV.", "Each mass is that of one parabolic band with as many holes and the same conductivity or Seebeck coefficient.", "The values without an axis are for grains of all orientations side by side.", "While one sign of carrier conducts, the coefficient depends on how the relaxation time changes with energy, and not on its length. The second set of values has scattering in proportion to the density of states, which in doped crystals missed measurements by more, nearly always falling short, and sometimes had the wrong sign.", "Doping only moves the Fermi level in the static crystal's bands, which is crude at 10²¹ per cm³. Phonon drag and polarons are left out, and whether the crystal can be so doped or so heated isn't calculated.", "The remaining notes are on the crystal's structure and ground state.", "The gap in r²SCAN+rVV10 is typically 20 to 30% too narrow, by our tests.", "With spin–orbit coupling a gap in r²SCAN+rVV10 is usually too narrow, so it needn't be nearer the real one than the gap without."], "caution": "Some of these results are doubtful; see the notes after them.", "structure": {"cell": {"a": 5.115, "c": 6.821}, "sites": [["P", "2d", "1/3", "2/3", 0.2451], ["Te", "1a", 0, 0, 0], ["O", "6g", 0.0611, 0.3679, 0.1848], ["F", "2d", "1/3", "2/3", 0.4712]], "relaxed_in": "r²SCAN+rVV10", "starting_structure": "a calculated one from the Alexandria database"}, "values": {"net_doping_per_cm3": [1e+18, 1e+19, 1e+20, 1e+21], "seebeck_coefficient_microvolt_per_K": {"300 K": [652, 454, 260, 96], "600 K": [740, 542, 345, 159], "900 K": [780, 581, 383, 188]}, "seebeck_coefficient_with_scattering_by_density_of_states_microvolt_per_K": {"300 K": [600, 402, 210, 49], "600 K": [688, 490, 294, 117], "900 K": [740, 542, 345, 157]}, "seebeck_coefficient_by_axis_microvolt_per_K": {"a": {"300 K": [676, 478, 284, 121], "600 K": [770, 572, 374, 185], "900 K": [803, 604, 406, 208]}, "c": {"300 K": [625, 427, 231, 47], "600 K": [680, 481, 283, 79], "900 K": [708, 509, 310, 104]}}, "conductivity_over_relaxation_time_1e18_per_ohm_m_s": {"300 K": [0.0081, 0.081, 0.8, 7.0], "600 K": [0.0067, 0.067, 0.67, 6.0], "900 K": [0.0057, 0.057, 0.56, 5.2]}, "conductivity_over_relaxation_time_by_axis_1e18_per_ohm_m_s": {"a": {"300 K": [0.0065, 0.065, 0.66, 7.0], "600 K": [0.0068, 0.068, 0.68, 6.8], "900 K": [0.0065, 0.065, 0.65, 6.3]}, "c": {"300 K": [0.011, 0.11, 1.1, 7.0], "600 K": [0.0067, 0.067, 0.64, 4.4], "900 K": [0.0041, 0.041, 0.4, 2.9]}}, "fermi_level_below_the_valence_band_top_eV": {"300 K": [-0.13, -0.07, -0.01, 0.09], "600 K": [-0.33, -0.21, -0.08, 0.06], "900 K": [-0.54, -0.36, -0.18, 0.02]}, "conductivity_mass_in_electron_masses": {"300 K": [3.5, 3.5, 3.5, 4.0], "600 K": [4.2, 4.2, 4.2, 4.7], "900 K": [5.0, 5.0, 5.0, 5.4]}, "seebeck_mass_in_electron_masses": {"300 K": [3.4, 3.4, 3.4, 3.4], "600 K": [3.4, 3.4, 3.4, 3.3], "900 K": [3.1, 3.1, 3.0, 2.9]}, "highest_power_factor_over_relaxation_time_1e10_W_per_m_K2_s": {"300 K": 7.2, "600 K": 15, "900 K": 18}, "doping_at_that_power_factor_per_cm3": {"300 K": 4e+20, "600 K": 9e+20, "900 K": 1e+21}, "seebeck_coefficient_at_that_power_factor_microvolt_per_K": {"300 K": 148, "600 K": 165, "900 K": 188}, "gap_of_these_bands_eV": 3.89}, "ground_state": {"method": "r²SCAN+rVV10", "program": "dft", "energy_above_hull_meV_per_atom": 24, "magnetic_order": "none"}, "notes_on_the_results": {"notes": ["The bands have a gap of 3.89 eV, against a gap of 4.26 eV without spin–orbit coupling.", "Within 0.3 eV of their top, the valence bands have maxima at A (one valley). Valleys with a barrier of under 15 meV between them count as one.", "The highest power factor is sought among the dopings of 10¹⁷ to 10²¹ per cm³ that give the coefficient the carriers' own sign, and leave the Fermi level within 0.5 eV of the gap. At 900 K it is still rising at one of those limits."]}, "run_times": {"this_property": ["r²SCAN single point, 2 runs (11 atoms): 6 s (72 k-points) and 10 s (288 k-points) on 4 vCPUs (AMD EPYC).", "r²SCAN single point with band energies, 2 runs (11 atoms, 72 k-points): 6 s (bands at 4 k-points) and 8 s (bands at 68 k-points) on 4 vCPUs.", "r²SCAN+SOC single point with band energies, 2 runs (11 atoms, 72 k-points): 10 s (bands at 48 k-points) and 12 s (bands at 52 k-points) on 16 vCPUs (AMD EPYC).", "BoltzTraP2, band interpolation and Boltzmann transport (11 atoms, 4 bands, 68 irreducible k-points): 4 s on 4 vCPUs (AMD EPYC).", "BoltzTraP2, band interpolation and search for valleys (11 atoms, 4 bands, 68 irreducible k-points): 2 s on 4 vCPUs (AMD EPYC).", "Together these used 8.3 vCPU-minutes."]}}